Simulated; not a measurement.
{"formula": "SrCa7Mn5Ti3O23", "space_group": "P1", "property": "electric field gradients and quadrupole couplings", "method": {"name": "r²SCAN+U (U = 1.7 eV on Mn and 1.4 eV on Ti)", "program": "dft", "known_error": "In our tests on 74 crystals, none a known magnet or with a U, 83 quadrupole couplings lay typically 10% from the measured ones, but small ones can be far off, and in four salts with nearly degenerate d orbitals Fe's Mössbauer splittings were mostly 1.6 to 3 times too large."}, "notes": ["The gradients are for atoms at rest. Vzz is the tensor's principal value of largest size. A coupling is the size of eQVzz/h, for the isotope's tabulated quadrupole moment Q (Stone, IAEA, INDC(NDS)-0833, 2021). A site's number counts its element's sites in the structure's order.", "The gradients are those of the magnetic state, whose order, uneven filling of the orbitals or slight distortion can give a site a gradient or an asymmetry that the structure's symmetry forbids. Where it makes a site's atoms differ, the largest is given. An NQR line leaves out the hyperfine field of that order, which would split it.", "The remaining notes are on the crystal's structure and ground state.", "r²SCAN+U can choose the wrong magnetic order, or give one to a crystal that really has none."], "caution": "Some of these results are doubtful; see the notes after them.", "structure": {"cell": {"a": 7.578, "b": 7.592, "c": 7.61, "alpha": 89.83, "beta": 89.72, "gamma": 89.86}, "sites": [["Sr", "1a", -0.001, -0.0003, -0.0017], ["Ca", "1a", 0.4656, 0.5137, 0.9773], ["Ca", "1a", 0.4813, 0.5232, 0.4822], ["Ca", "1a", 0.5092, 0.0003, 0.0079], ["Ca", "1a", 0.5082, 0.9954, 0.5294], ["Ca", "1a", 0.9653, 0.5141, 0.9662], ["Ca", "1a", 0.966, 0.5082, 0.4939], ["Ca", "1a", 0.9903, 0.9865, 0.5162], ["Mn", "1a", 0.2347, 0.2592, 0.7488], ["Mn", "1a", 0.2392, 0.7535, 0.7424], ["Mn", "1a", 0.2397, 0.7556, 0.2515], ["Mn", "1a", 0.7329, 0.2579, 0.7485], ["Mn", "1a", 0.7342, 0.7541, 0.7491], ["Ti", "1a", 0.2299, 0.265, 0.231], ["Ti", "1a", 0.7363, 0.2563, 0.2547], ["Ti", "1a", 0.7391, 0.7532, 0.2468], ["O", "1a", 0.1918, 0.302, 0.0064], ["O", "1a", 0.2028, 0.0104, 0.7423], ["O", "1a", 0.2056, 0.719, 0.9987], ["O", "1a", 0.2099, 0.5049, 0.3067], ["O", "1a", 0.2748, 0.0077, 0.2212], ["O", "1a", 0.2814, 0.7886, 0.4953], ["O", "1a", 0.2798, 0.5036, 0.7111], ["O", "1a", 0.4818, 0.2967, 0.2363], ["O", "1a", 0.4824, 0.2159, 0.7787], ["O", "1a", 0.4863, 0.7902, 0.7843], ["O", "1a", 0.4864, 0.7136, 0.216], ["O", "1a", 0.6962, 0.2886, 0.5071], ["O", "1a", 0.6977, 0.0052, 0.2736], ["O", "1a", 0.7047, 0.506, 0.7849], ["O", "1a", 0.7061, 0.7306, 0.5036], ["O", "1a", 0.761, 0.2313, 0.0017], ["O", "1a", 0.7633, 0.7788, 0.9962], ["O", "1a", 0.7631, 0.0062, 0.7186], ["O", "1a", 0.7861, 0.5047, 0.2308], ["O", "1a", 0.985, 0.2935, 0.713], ["O", "1a", 0.9871, 0.7221, 0.7159], ["O", "1a", 0.9925, 0.791, 0.2814], ["O", "1a", 0.9946, 0.2182, 0.3108]], "relaxed_in": "r²SCAN+U (U = 1.7 eV on Mn and 1.4 eV on Ti)", "starting_structure": "a calculated one from the Alexandria database"}, "values": {"sites": {"Sr": {"Vzz_1e21_V_per_m2": 3.94, "asymmetry": 0.61, "isotope": "87Sr", "quadrupole_coupling_size_MHz": 29.1, "highest_NQR_line_MHz": 4.7}, "Ca1": {"Vzz_1e21_V_per_m2": -2.57, "asymmetry": 0.19, "isotope": "43Ca", "quadrupole_coupling_size_MHz": 2.53, "highest_NQR_line_MHz": 0.541}, "Ca2": {"Vzz_1e21_V_per_m2": -1.98, "asymmetry": 0.3, "isotope": "43Ca", "quadrupole_coupling_size_MHz": 1.95, "highest_NQR_line_MHz": 0.415}, "Ca3": {"Vzz_1e21_V_per_m2": -2.58, "asymmetry": 0.7, "isotope": "43Ca", "quadrupole_coupling_size_MHz": 2.55, "highest_NQR_line_MHz": 0.518}, "Ca4": {"Vzz_1e21_V_per_m2": 3.31, "asymmetry": 0.7, "isotope": "43Ca", "quadrupole_coupling_size_MHz": 3.27, "highest_NQR_line_MHz": 0.664}, "Ca5": {"Vzz_1e21_V_per_m2": -1.45, "asymmetry": 0.97, "isotope": "43Ca", "quadrupole_coupling_size_MHz": 1.43, "highest_NQR_line_MHz": 0.275}, "Ca6": {"Vzz_1e21_V_per_m2": -2.37, "asymmetry": 0.75, "isotope": "43Ca", "quadrupole_coupling_size_MHz": 2.34, "highest_NQR_line_MHz": 0.472}, "Ca7": {"Vzz_1e21_V_per_m2": -3.31, "asymmetry": 0.75, "isotope": "43Ca", "quadrupole_coupling_size_MHz": 3.26, "highest_NQR_line_MHz": 0.658}, "Mn1": {"Vzz_1e21_V_per_m2": 1.93, "asymmetry": 0.68, "Vzz_axis": "at 74° to its shortest bond (to O)", "isotope": "55Mn", "quadrupole_coupling_size_MHz": 15.4, "highest_NQR_line_MHz": 4.29}, "Mn2": {"Vzz_1e21_V_per_m2": 2.29, "asymmetry": 0.39, "Vzz_axis": "towards a neighbouring O", "isotope": "55Mn", "quadrupole_coupling_size_MHz": 18.2, "highest_NQR_line_MHz": 5.32}, "Mn3": {"Vzz_1e21_V_per_m2": 2.77, "asymmetry": 0.83, "Vzz_axis": "towards a neighbouring O", "isotope": "55Mn", "quadrupole_coupling_size_MHz": 22.1, "highest_NQR_line_MHz": 6.0}, "Mn4": {"Vzz_1e21_V_per_m2": -1.6, "asymmetry": 0.09, "Vzz_axis": "along b (towards a neighbouring O)", "isotope": "55Mn", "quadrupole_coupling_size_MHz": 12.8, "highest_NQR_line_MHz": 3.83}, "Mn5": {"Vzz_1e21_V_per_m2": 1.79, "asymmetry": 0.01, "Vzz_axis": "towards a neighbouring O", "isotope": "55Mn", "quadrupole_coupling_size_MHz": 14.3, "highest_NQR_line_MHz": 4.29}, "Ti1": {"Vzz_1e21_V_per_m2": 7.06, "asymmetry": 0.47, "isotope": "49Ti", "quadrupole_coupling_size_MHz": 42.2, "highest_NQR_line_MHz": 8.83}, "Ti2": {"Vzz_1e21_V_per_m2": -2.71, "asymmetry": 0.77, "isotope": "49Ti", "quadrupole_coupling_size_MHz": 16.2, "highest_NQR_line_MHz": 3.25}, "Ti3": {"Vzz_1e21_V_per_m2": -2.06, "asymmetry": 0.28, "isotope": "49Ti", "quadrupole_coupling_size_MHz": 12.3, "highest_NQR_line_MHz": 2.62}, "O1": {"Vzz_1e21_V_per_m2": 2.77, "asymmetry": 0.24, "isotope": "17O", "quadrupole_coupling_size_MHz": 1.71, "highest_NQR_line_MHz": 0.508}, "O2": {"Vzz_1e21_V_per_m2": 9.45, "asymmetry": 0.27, "isotope": "17O", "quadrupole_coupling_size_MHz": 5.85, "highest_NQR_line_MHz": 1.73}, "O3": {"Vzz_1e21_V_per_m2": 10.6, "asymmetry": 0.16, "isotope": "17O", "quadrupole_coupling_size_MHz": 6.56, "highest_NQR_line_MHz": 1.96}, "O4": {"Vzz_1e21_V_per_m2": 7.19, "asymmetry": 0.3, "isotope": "17O", "quadrupole_coupling_size_MHz": 4.45, "highest_NQR_line_MHz": 1.31}, "O5": {"Vzz_1e21_V_per_m2": 6.75, "asymmetry": 0.57, "isotope": "17O", "quadrupole_coupling_size_MHz": 4.18, "highest_NQR_line_MHz": 1.19}, "O6": {"Vzz_1e21_V_per_m2": 11.1, "asymmetry": 0.17, "isotope": "17O", "quadrupole_coupling_size_MHz": 6.9, "highest_NQR_line_MHz": 2.06}, "O7": {"Vzz_1e21_V_per_m2": 9.56, "asymmetry": 0.13, "isotope": "17O", "quadrupole_coupling_size_MHz": 5.92, "highest_NQR_line_MHz": 1.77}, "O8": {"Vzz_1e21_V_per_m2": -2.32, "asymmetry": 0.88, "isotope": "17O", "quadrupole_coupling_size_MHz": 1.43, "highest_NQR_line_MHz": 0.387}, "O9": {"Vzz_1e21_V_per_m2": 9.15, "asymmetry": 0.26, "isotope": "17O", "quadrupole_coupling_size_MHz": 5.66, "highest_NQR_line_MHz": 1.68}, "O10": {"Vzz_1e21_V_per_m2": 10.3, "asymmetry": 0.06, "isotope": "17O", "quadrupole_coupling_size_MHz": 6.4, "highest_NQR_line_MHz": 1.92}, "O11": {"Vzz_1e21_V_per_m2": 6.64, "asymmetry": 0.17, "isotope": "17O", "quadrupole_coupling_size_MHz": 4.11, "highest_NQR_line_MHz": 1.23}, "O12": {"Vzz_1e21_V_per_m2": 7.11, "asymmetry": 0.24, "isotope": "17O", "quadrupole_coupling_size_MHz": 4.4, "highest_NQR_line_MHz": 1.31}, "O13": {"Vzz_1e21_V_per_m2": 1.53, "asymmetry": 0.38, "isotope": "17O", "quadrupole_coupling_size_MHz": 0.947, "highest_NQR_line_MHz": 0.277}, "O14": {"Vzz_1e21_V_per_m2": 11.0, "asymmetry": 0.08, "isotope": "17O", "quadrupole_coupling_size_MHz": 6.79, "highest_NQR_line_MHz": 2.03}, "O15": {"Vzz_1e21_V_per_m2": 6.63, "asymmetry": 0.15, "isotope": "17O", "quadrupole_coupling_size_MHz": 4.1, "highest_NQR_line_MHz": 1.23}, "O16": {"Vzz_1e21_V_per_m2": 6.01, "asymmetry": 0.37, "isotope": "17O", "quadrupole_coupling_size_MHz": 3.72, "highest_NQR_line_MHz": 1.09}, "O17": {"Vzz_1e21_V_per_m2": 6.3, "asymmetry": 0.31, "isotope": "17O", "quadrupole_coupling_size_MHz": 3.9, "highest_NQR_line_MHz": 1.15}, "O18": {"Vzz_1e21_V_per_m2": 10.9, "asymmetry": 0.01, "isotope": "17O", "quadrupole_coupling_size_MHz": 6.73, "highest_NQR_line_MHz": 2.02}, "O19": {"Vzz_1e21_V_per_m2": 1.67, "asymmetry": 0.26, "isotope": "17O", "quadrupole_coupling_size_MHz": 1.04, "highest_NQR_line_MHz": 0.307}, "O20": {"Vzz_1e21_V_per_m2": 9.78, "asymmetry": 0.08, "isotope": "17O", "quadrupole_coupling_size_MHz": 6.06, "highest_NQR_line_MHz": 1.81}, "O21": {"Vzz_1e21_V_per_m2": 10.4, "asymmetry": 0.01, "isotope": "17O", "quadrupole_coupling_size_MHz": 6.41, "highest_NQR_line_MHz": 1.92}, "O22": {"Vzz_1e21_V_per_m2": 6.94, "asymmetry": 0.23, "isotope": "17O", "quadrupole_coupling_size_MHz": 4.3, "highest_NQR_line_MHz": 1.28}, "O23": {"Vzz_1e21_V_per_m2": 3.13, "asymmetry": 0.79, "isotope": "17O", "quadrupole_coupling_size_MHz": 1.94, "highest_NQR_line_MHz": 0.53}}}, "ground_state": {"method": "r²SCAN+U", "program": "dft", "energy_above_hull_meV_per_atom": 40, "magnetic_order": "ferromagnetic"}, "notes_on_the_results": {"notes": ["At Mn4, a coarser mesh of k-points changes the gradient by 18%.", "At Mn5, a coarser mesh of k-points changes the gradient by 14%.", "By Löwdin's projections, Mn1's d orbitals hold 5.09 electrons, and dxy + dx²−y² − (dxz + dyz)/2 − dz² is −0.27, with z along the axis of Vzz; Mn2's d orbitals hold 5.00 electrons, and dxy + dx²−y² − (dxz + dyz)/2 − dz² is +0.06, with z along the axis of Vzz; Mn3's d orbitals hold 4.97 electrons, and dxy + dx²−y² − (dxz + dyz)/2 − dz² is +0.05, with z along the axis of Vzz. These counts move charge from anions to cations, so they compare only between sites with like neighbours, and to about 0.03 electron. A positive imbalance makes Vzz more positive, but uneven p orbitals, which aren't counted, often outweigh it.", "At Sr, Ca1, Ca2, Ca3, Ca4, Ca5, Ca6, Ca7, Ti1, Ti2, Ti3, O1, O2, O3, O4, O5, O6, O7, O8, O9, O10, O11, O12, O13, O14, O15, O16, O17, O18, O19, O20, O21, O22 and O23, a coarser mesh of k-points may change the gradient by up to a quarter, or by 0.04 × 10²¹ V/m² where it is small.", "Where the asymmetry is near 1, Vzz's sign and axis say little.", "The remaining notes are on the crystal's structure and ground state.", "The electrons with a U may settle in several states, and this is the lowest that a search found in this cell.", "The ground state's Fermi level lies about 0.8 eV above a gap of about 0.4 eV, with 1 electron between them for every 39 atoms.", "The crystal comes out as a metal with its U, which suits insulators: a U favours moments, and an order of charges or orbitals that would open a gap can be missed."]}, "run_times": {"this_property": ["r²SCAN+U single point with electric field gradients, 2 runs (39 atoms, spin-polarised): 5.4 min (128 k-points) and 14 min (250 k-points) on 16 vCPUs (AMD EPYC).", "r²SCAN+U single point (39 atoms, 200 k-points, spin-polarised): 8.9 min on 16 vCPUs (AMD EPYC).", "Together these used 7.5 vCPU-hours."]}}